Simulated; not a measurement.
{"formula": "Ba6RhSb2", "space_group": "P-62m", "property": "relaxed structure and formation energy", "method": {"name": "r²SCAN+rVV10", "program": "dft"}, "notes": ["A learned potential took the relaxation's first steps, and DFT finished it. No distortion of lower symmetry was looked for, except any that an order of spins or orbitals brings, so the crystal may be unstable against one.", "The values with spin–orbit coupling rest on a further run, with no atom moved and the spins started along c. All the others leave it out.", "The hull is built from a list of measured and predicted phases of these elements, in the same method. Most of those were relaxed by a learned potential and then loosely by DFT, which in a few left the potential's cell as it was.", "In our tests the cohesive energies of 22 transition metals missed by 0.4 eV per atom on average, and a compound carries its elements' errors in proportion.", "The states at the Fermi level are averaged over about 0.1 eV.", "A label such as Ba1 counts that element's sites, in the structure's order.", "The formation energy is relative to bcc Ba, fcc Rh and rhombohedral Sb.", "Our list of phases has no other structure of this formula, so none was compared."], "caution": "Some of these results are doubtful; see the notes after them.", "structure": {"cell": {"a": 9.025, "c": 4.896}, "sites": [["Ba", "3f", 0.4176, 0, 0], ["Ba", "3g", 0.7647, 0, 0.5], ["Rh", "1a", 0, 0, 0], ["Sb", "2d", "1/3", "2/3", 0.5]], "relaxed_in": "r²SCAN+rVV10", "before_relaxation": {"source": "a calculated one from the Alexandria database", "space_group": "P-62m", "cell": {"a": 9.182, "c": 4.97}, "sites": [["Ba", "3f", 0.413, 0, 0], ["Ba", "3g", 0.7573, 0, 0.5], ["Rh", "1a", 0, 0, 0], ["Sb", "2d", "1/3", "2/3", 0.5]]}}, "values": {"formation_energy_eV_per_atom": -0.766, "energy_above_hull_meV_per_atom": 77, "cohesive_energy_eV_per_atom": 3.52, "band_gap_eV": 0.0, "states_at_fermi_level_per_eV_per_atom": 0.8, "unenhanced_sommerfeld_coefficient_mJ_per_K2_per_mol_of_atoms": 1.88, "density_g_per_cm3": 5.63, "volume_Å3_per_atom": 38.37, "magnetic_order": "antiferromagnetic", "kind_of_order_is_decided_in_this_method": true, "net_moment_μB_per_formula_unit": 0.0, "formation_energy_with_spin_orbit_eV_per_atom": -0.767, "band_gap_with_spin_orbit_eV": 0.0, "states_at_fermi_level_with_spin_orbit_per_eV_per_atom": 0.8, "dimensions_of_bonding": 3, "is_polar": false, "nearest_neighbours_Å": {"Ba–Rh": 3.24, "Ba–Sb": 3.53}, "neighbours": {"Ba1": "4 Sb at 3.65 Å, 1 Rh at 3.77 Å and 6 Ba (2 at 3.98 and 4 at 4.09 Å)", "Ba2": "2 Rh at 3.24 Å, 2 Sb at 3.53 Å and 8 Ba (2 at 3.68, 2 at 3.98 and 4 at 4.09 Å)", "Rh": "9 Ba (6 at 3.24 and 3 at 3.77 Å)", "Sb": "9 Ba (3 at 3.53 and 6 at 3.65 Å) [tricapped trigonal prism]"}, "lowest_mixture_of_other_formulas": [{"formula": "Ba5RhSb2", "space_group": "Pbam", "share_of_atoms": 0.684, "formation_energy_eV_per_atom": -0.944, "structure_is_by_analogy": true}, {"formula": "Ba6Rh", "space_group": "Pnma", "share_of_atoms": 0.179, "formation_energy_eV_per_atom": -0.14, "structure_is_from": "Alexandria"}, {"formula": "Ba5Sb3", "space_group": "P6_3/mcm", "share_of_atoms": 0.137, "formation_energy_eV_per_atom": -1.262, "structure_is_from": "the Materials Project"}], "energy_above_that_mixture_meV_per_atom": 77}, "notes_on_the_results": {"notes": ["Only some starts reach its moments, and DFT often gives such a metal moments that the real one lacks, so this one's may not be real."], "on_the_method": {"known_error": "On compounds with a large volume per atom in our tests, it missed measured formation enthalpies by 0.06 eV per atom and volumes by 1.7% on average. Its competing phases and elements may have used any of our builds. Put on one zero, their energies agreed within 0.13 meV per atom in nine of ten, but about one magnetic run in fifty ended in another state."}}, "run_times": {"relaxation_and_ground_state": ["The learned potential PET-MAD, first guess at the structure, which DFT may not use (9 atoms): 12 s on 4 vCPUs (AMD EPYC).", "r²SCAN+rVV10 single point, 6 runs (9 atoms): from 16 s (112 k-points, light settings) to 59 s (45 k-points, spin-polarised) on 4 vCPUs (Intel Xeon), summing to 3.6 min.", "r²SCAN+rVV10 single point, 4 runs (spin-polarised, light settings): from 11 s (9 atoms, 112 k-points) to 24 s (18 atoms, 56 k-points) on 16 vCPUs (AMD EPYC), summing to 66 s.", "r²SCAN+rVV10 relaxation, 3 runs: from 11 s (9 atoms, 128 k-points, 5 steps) to 31 s (18 atoms, 180 k-points, spin-polarised, 3 steps) on 16 vCPUs, summing to 63 s.", "r²SCAN+rVV10 single point with band energies (18 atoms, 180 k-points, bands at 58 k-points, spin-polarised): 62 s on 16 vCPUs (AMD EPYC).", "r²SCAN+rVV10 single point with density of states (18 atoms, 48 k-points, 384-point k-mesh for the density of states, spin-polarised): 25 s on 16 vCPUs (AMD EPYC).", "r²SCAN+rVV10+SOC single point with density of states (18 atoms, 48 k-points, 384-point k-mesh for the density of states): 61 s on 16 vCPUs (AMD EPYC).", "Together these used 89 vCPU-minutes."]}}